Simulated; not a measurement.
{"title": "HCl replacing CH₃ on (*O)Si(CH₃)₃, on α-cristobalite SiO₂(101) with 2.4 OSiMe₃ and 2.4 OH per nm²", "sort": "exchange of an end group", "process": "chemical etching, by neutral molecules or atoms in a vacuum, with no ions, light or solvent", "equation": "(*O)Si(CH₃)₃ + HCl(g) → (*O)SiCl(CH₃)₂ + CH₄(g)", "notation": "A star marks an atom that is bound to the rest of the solid, a dot a dangling bond, and (g) one molecule or atom in the gas.", "surface": "α-cristobalite SiO₂(101) with 2.4 OSiMe₃ and 2.4 OH per nm².", "molecules": ["HCl, hydrogen chloride"], "series": [{"series": "A molecule breaks one of a surface atom's bonds (the proton's relay: none; the surface: α-cristobalite SiO₂(101) with 2.4 OSiMe₃ and 2.4 OH per nm²; the site: 1; the bond: to CH₃; the atom's end groups: (CH₃)₃; the atom's bonds to the solid: 1)", "what_changes": "the etchant", "here": "HCl"}, {"series": "A molecule breaks one of a surface atom's bonds (the etchant: HCl; the surface: α-cristobalite SiO₂(101) with 2.4 OSiMe₃ and 2.4 OH per nm²; the site: 1; the bond: to CH₃; the atom's end groups: (CH₃)₃; the atom's bonds to the solid: 1)", "what_changes": "the proton's relay", "here": "none"}], "method": {"slab": "The slab was cut from the bulk crystal, with two sheets of tetrahedra. Its lowest layers are held at the bulk's places, and their cut bonds are capped with H. Its top was annealed with the learned potential PET-MAD-S 1.6, and r²SCAN+rVV10 then chose among several forms. SiMe₃ took the place of H in half of the silanols. For this record DFT relaxed all but the 40 held atoms of the slab's 160 (Si₃₆C₁₂H₄₈O₆₄), in a periodic cell of 12.86 by 12.86 Å at 99° (1.63 nm²) that is 27.5 Å high.", "dft": "Plane-wave PAW DFT, with a cutoff of 540 eV (around which the plane waves fade out), the Γ point alone, Gaussian smearing of 0.01 eV and a dipole correction. Each gas is one molecule in a box, at the same cutoff. Structures were converged on r²SCAN+rVV10's own forces, to 0.03 eV/Å unless a doubt says otherwise, by our optimiser, in which a learned potential only chooses the next point. Each energy is then a single point with a search for lower electronic states, magnetic ones included. The values in HSE06-D3(BJ), rev-vdW-DF2, RPBE and ωB97M-V are such single points on r²SCAN+rVV10's structures, and not those methods' own minima or saddles. RPBE has no dispersion term, so can put a state that dispersion binds, as it does a large adsorbed molecule, far too high.", "search": "Paths were searched with the potential PET-MAD (PET-MAD-S 1.6, learned from r²SCAN without spin), with D3(BJ) added. From 3 choices of reacting atoms it relaxed 112 poses with the bonds half made, tried to climb from 16 of them to saddles, and drove the bonds from 10 other starts, and found 10 paths, repeats included. 4 of the lowest paths were then tried in DFT. The record gives one that runs downhill from the gas if there is one, and otherwise the lowest, preferring those without side reactions. Each saddle has a negative curvature in DFT, and was followed down on both sides. A lower path, or another reaction altogether, may exist. Any barrier between the gas and the path's start wasn't searched for in DFT. Beside those counts, a second search from 40 new starts, with another learned potential, offered DFT no further path. The lowest product was also sought by a second search, from new starts.", "clusters": "A value “on a cluster” is the slab's in ωB97M-V, plus the named method's less ωB97M-V's on C3H11ClOSi, which is cut from each structure around the reacting atoms, with H on its 1 cut bonds. A gas is its own cluster. Those runs are the DFT code's, all-electron and scalar-relativistic, with the functionals in x2c-TZVPPall with added diffuse functions, and with no counterpoise correction. CCSD(T) is on restricted Hartree–Fock orbitals, with a frozen core and frozen natural orbitals, in x2c-TZVPPall, and MP2 adds the step to x2c-QZVPPall with diffuse functions, without extrapolating. Whatever the cluster leaves out, such as most of a molecule's binding by dispersion, stays the hybrid's. As a test of the cut, the change from r²SCAN+rVV10 to ωB97M-V in the barrier differs by 0.05 eV between cluster and slab, or 3% of that value.", "zero_point_terms": "They are harmonic, from the vibrations of 16 atoms at and around the reacting bonds, with all the others held.", "warnings": "The optimiser's points go through the program's interface for dynamics, which can warn of a trajectory's energy whenever the search jumps to an unrelated structure. A real change of electronic state at a given structure shows against its single point, and is then listed as a doubt."}, "known_errors": ["Where 17 saddles from the same search were set against experiments, mostly for small molecules on silicon and metals, r²SCAN+rVV10's energy from the gas was off by 0.38 eV on average (70% of their mean size), and too low in 16. Against seven measured activation energies of eliminations from silanes, halodisilanes and germanes in the gas, r²SCAN+rVV10 with zero-point terms was off by 0.18 eV on average (8%), and missed our mark on the changes between like reactions (0.28 eV off, or about 100% of their mean size). On those molecules ωB97M-V (7%) and CCSD(T) (5%) met our marks. The highest step of one atom's removal didn't predict the measured activation energies of eight whole etches of Si and SiO₂, and missed our mark. Three of those, all by halogens or their atoms, had a stage for which no path to a stable product was found, and the other five were off by 0.8 eV on average (about 80%).", "In a random 44 steps with a whole barrier, a harder search from another seed moved that by a mean 0.04 eV (3%), and lowered no highest saddle by over 0.05 eV, but in two it found only a barrier 0.3 or 0.5 eV (5 or 48%) higher. Of eight with a partial or stray path, it lowered one by 1.05 eV (75% of those barriers' mean). Of 11 with no barrier, it gave a saddle in one. ", "Energies are electronic ones, extrapolated to no smearing, with no zero-point, thermal or entropy terms and no spin–orbit coupling. They hold for this slab and coverage, and the slab's size wasn't varied for this case."], "doubts": ["Some of these results are doubtful; see the notes after them."], "reacting_bonds": {"mechanism_searched": "The reacting Si atom gains Cl, and the C atom from which it parts gains H.", "site_and_mechanism": "directly", "bonds_to_form": ["Si134–Cl161", "C143–H162"], "bonds_to_break": ["Cl161–H162", "Si134–C143"]}, "outcome": "One saddle was found on the path.", "values": [{"quantity": "barrier", "definition": "The energy of the saddle less that of the adsorbed complex. The path itself starts 0.29 eV above the latter, and no barrier between those two was calculated.", "eV": {"r²SCAN+rVV10": 1.77, "CCSD(T) on a cluster": 2.01, "HSE06-D3(BJ)": 1.82, "rev-vdW-DF2": 1.74, "RPBE": 1.61, "ωB97M-V": 1.87}, "agreement": "The slab's 4 methods with dispersion span 0.13 eV, or 7% of r²SCAN+rVV10's value.", "zero_point_term_to_add_eV": {"r²SCAN+rVV10": 0.03}}, {"quantity": "saddle's energy from the gas", "definition": "The energy of the saddle less that of the reactants apart. It's negative where the saddle lies below the gas's level.", "eV": {"r²SCAN+rVV10": 1.28, "CCSD(T) on a cluster": 1.55, "HSE06-D3(BJ)": 1.34, "rev-vdW-DF2": 1.29, "RPBE": 1.71, "ωB97M-V": 1.42}, "agreement": "The slab's 4 methods with dispersion agree on the sign, and span 0.14 eV, or 11% of r²SCAN+rVV10's value. RPBE, without dispersion, has the same sign as r²SCAN+rVV10.", "zero_point_term_to_add_eV": {"r²SCAN+rVV10": 0.08}}, {"quantity": "reverse barrier", "definition": "The energy of the saddle less that of the path's end.", "eV": {"r²SCAN+rVV10": 2.72, "CCSD(T) on a cluster": 2.99, "HSE06-D3(BJ)": 2.74, "rev-vdW-DF2": 2.62, "RPBE": 2.56, "ωB97M-V": 2.85}, "agreement": "The slab's 4 methods with dispersion span 0.23 eV, or 8% of r²SCAN+rVV10's value.", "zero_point_term_to_add_eV": {"r²SCAN+rVV10": -0.05}}, {"quantity": "largest rise", "definition": "Each method's own largest rise from one state to a later one, between the reactants and the products, among the states that it calculated. In r²SCAN+rVV10 it's from the adsorbed complex to the saddle.", "eV": {"r²SCAN+rVV10": 1.77, "CCSD(T) on a cluster": 2.01, "HSE06-D3(BJ)": 1.82, "rev-vdW-DF2": 1.74, "RPBE": 1.71, "ωB97M-V": 1.87}, "agreement": "The slab's 4 methods with dispersion span 0.13 eV, or 7% of r²SCAN+rVV10's value.", "zero_point_term_to_add_eV": {"r²SCAN+rVV10": 0.03}}, {"quantity": "adsorption energy", "definition": "The energy of the adsorbed complex less that of the reactants apart. It's negative where the gas binds, before it reacts. Only places near the reacting sites were searched.", "eV": {"r²SCAN+rVV10": -0.49, "CCSD(T) on a cluster": -0.46, "HSE06-D3(BJ)": -0.48, "rev-vdW-DF2": -0.46, "RPBE": 0.1, "ωB97M-V": -0.45}, "agreement": "The slab's 4 methods with dispersion agree on the sign, and span 0.04 eV, or 8% of r²SCAN+rVV10's value. RPBE, without dispersion, has the opposite sign to r²SCAN+rVV10.", "zero_point_term_to_add_eV": {"r²SCAN+rVV10": 0.05}}, {"quantity": "reaction energy", "definition": "The energy of the products apart less that of the reactants apart. It's negative where the step releases energy. The surface after was relaxed from this path's end, and may not be in its lowest form.", "eV": {"r²SCAN+rVV10": -1.28, "CCSD(T) on a cluster": -1.25, "HSE06-D3(BJ)": -1.23, "rev-vdW-DF2": -1.2, "RPBE": -1.18, "ωB97M-V": -1.25}, "agreement": "The slab's 4 methods with dispersion agree on the sign, and span 0.08 eV, or 6% of r²SCAN+rVV10's value. RPBE, without dispersion, has the same sign as r²SCAN+rVV10.", "zero_point_term_to_add_eV": {"r²SCAN+rVV10": 0.08}}, {"quantity": "reaction energy before anything leaves", "definition": "The energy of the path's end less that of the reactants apart.", "eV": {"r²SCAN+rVV10": -1.44, "CCSD(T) on a cluster": -1.44, "HSE06-D3(BJ)": -1.39, "rev-vdW-DF2": -1.33, "RPBE": -0.85, "ωB97M-V": -1.43}, "agreement": "The slab's 4 methods with dispersion agree on the sign, and span 0.11 eV, or 8% of r²SCAN+rVV10's value. RPBE, without dispersion, has the same sign as r²SCAN+rVV10.", "zero_point_term_to_add_eV": {"r²SCAN+rVV10": 0.13}}, {"quantity": "desorption energy of what leaves", "definition": "The energy of the products apart less that of the path's end. It includes the surface's relaxation afterwards, and no barrier to it was searched for.", "eV": {"r²SCAN+rVV10": 0.17, "CCSD(T) on a cluster": 0.19, "HSE06-D3(BJ)": 0.16, "rev-vdW-DF2": 0.13, "RPBE": -0.33, "ωB97M-V": 0.19}, "agreement": "The slab's 4 methods with dispersion agree on the sign, and span 0.06 eV, or 35% of r²SCAN+rVV10's value. RPBE, without dispersion, has the opposite sign to r²SCAN+rVV10.", "zero_point_term_to_add_eV": {"r²SCAN+rVV10": -0.05}}], "rate_constants": {"about": "log₁₀ of rates in s⁻¹ over one saddle at one site, by harmonic transition-state theory. Each takes its method's energies, and r²SCAN+rVV10's quantum vibrations of the atoms that the zero-point terms cover, with those under 50 cm⁻¹ raised to that. The spread is that of the methods with dispersion. It isn't the whole error, since tunnelling, other paths, anharmonic motion and the other atoms' entropy are left out. None is given where a barrier is too low for the theory, or from a molecule that the method binds by under 3kT. They haven't been checked against measurements, and aren't rates of growth or etching.", "tables": [{"of": "From the gas over the saddle. It's for a free site and an ideal gas at 1 Torr, and holds while adsorbed molecules mostly desorb again. None is given where they would mostly fill the site.", "rates": [{"celsius": 25, "log10_per_second": {"r²SCAN+rVV10": -20.4, "CCSD(T) on a cluster": -25.0, "HSE06-D3(BJ)": -21.5, "rev-vdW-DF2": -20.6, "RPBE": -27.8, "ωB97M-V": -22.8}, "spread_in_decades": 4.6}, {"celsius": 250, "log10_per_second": {"r²SCAN+rVV10": -10.7, "CCSD(T) on a cluster": -13.3, "HSE06-D3(BJ)": -11.3, "rev-vdW-DF2": -10.8, "RPBE": -14.9, "ωB97M-V": -12.1}, "spread_in_decades": 2.6}, {"celsius": 600, "log10_per_second": {"r²SCAN+rVV10": -5.4, "CCSD(T) on a cluster": -7.0, "HSE06-D3(BJ)": -5.8, "rev-vdW-DF2": -5.5, "RPBE": -8.0, "ωB97M-V": -6.3}, "spread_in_decades": 1.6}]}, {"of": "From the adsorbed complex over the saddle. The molecule can desorb instead, so this doesn't rank gases by how readily they react.", "rates": [{"celsius": 25, "log10_per_second": {"r²SCAN+rVV10": -18.2, "CCSD(T) on a cluster": -22.2, "HSE06-D3(BJ)": -19.1, "rev-vdW-DF2": -17.8, "RPBE": null, "ωB97M-V": -20.0}, "spread_in_decades": 4.4}, {"celsius": 250, "log10_per_second": {"r²SCAN+rVV10": -5.2, "CCSD(T) on a cluster": -7.5, "HSE06-D3(BJ)": -5.7, "rev-vdW-DF2": -5.0, "RPBE": null, "ωB97M-V": -6.2}, "spread_in_decades": 2.5}, {"celsius": 600, "log10_per_second": {"r²SCAN+rVV10": 1.7, "CCSD(T) on a cluster": 0.3, "HSE06-D3(BJ)": 1.3, "rev-vdW-DF2": 1.8, "RPBE": null, "ωB97M-V": 1.1}, "spread_in_decades": 1.5}]}, {"of": "Backwards from the path's end over the saddle. The molecule can desorb instead, so this doesn't rank gases by how readily they react.", "rates": [{"celsius": 25, "log10_per_second": {"r²SCAN+rVV10": -33.4, "CCSD(T) on a cluster": -37.9, "HSE06-D3(BJ)": -33.7, "rev-vdW-DF2": -31.7, "RPBE": null, "ωB97M-V": -35.6}, "spread_in_decades": 6.2}]}]}, "notes": ["A separate search over sites and conformers found no product of this equation alone that lies more than 0.05 eV below this path's."], "states": {"about": "All of these are r²SCAN+rVV10's, unless a key names another method. An atom's number is its place in the cell, and a bonded neighbour is any atom within about 1.3 times the sum of the covalent radii, which at a saddle can be a mere contact. Energies count from the surface before the step, with any arriving gas far away. An imaginary wavenumber is from DFT's curvature along a direction that the optimiser's model gave, so its size is a lower limit. Stiff vibrations are the harmonic ones above 1300 cm⁻¹, of the atoms around the reacting bonds alone. A slab's gap and edges are those of the whole thin slab at its k-points, surface states and underside included, so they aren't the material's own. Where a molecule has no bound empty level, its LUMO is a state of its box. The dipole is the whole cell's, and is positive where its positive end is on top.", "in_order": [{"state": "the surface before the step", "is": "a minimum", "lengths_Å": {"Si134–C143": 1.86}, "bonded_neighbours_Å": {"Si134": "O133 1.66, C139 1.86, C135 1.86, C143 1.86", "C143": "H144 1.09, H145 1.09, H146 1.09, Si134 1.86"}, "bader_charges_e": {"Si134": 3.06, "C143": -0.76}, "gap_eV": {"r²SCAN+rVV10": 5.93, "HSE06-D3(BJ)": 6.74}, "band_edges_from_the_vacuum_eV": {"r²SCAN+rVV10": {"highest_filled": -6.86, "lowest_empty": -0.93}, "HSE06-D3(BJ)": {"highest_filled": -7.51, "lowest_empty": -0.78}}, "dipole_e_Å": 0.44}, {"state": "the arriving gas", "is": "a molecule of HCl", "lengths_Å": {"Cl161–H162": 1.28}, "stiff_vibrations_per_cm": [2974], "bonded_neighbours_Å": {"Cl161": "H162 1.28", "H162": "Cl161 1.28"}, "bader_charges_e": {"Cl161": -0.29, "H162": 0.29}, "homo_lumo_gap_eV": {"r²SCAN+rVV10": 7.77, "HSE06-D3(BJ)": 8.29}}, {"state": "the adsorbed complex", "is": "a minimum off the path, the lowest that was found with the gas whole, which may lie at another site", "energy_eV": -0.49, "lengths_Å": {"Cl161–H162": 1.32, "H162–O98": 1.71, "Cl161–H101": 2.37}, "bonded_neighbours_Å": {"O98": "H102 0.97, Si74 1.64", "H101": "O97 0.97", "Cl161": "H162 1.32", "H162": "Cl161 1.32"}, "bader_charges_e": {"O98": -1.44, "H101": 0.63, "Cl161": -0.42, "H162": 0.41, "sum over the atoms from the gas": -0.01}, "gap_eV": {"r²SCAN+rVV10": 5.85, "HSE06-D3(BJ)": 6.71}, "dipole_e_Å": 0.32}, {"state": "the path's start", "is": "a minimum", "energy_eV": -0.2, "lengths_Å": {"Si134–Cl161": 4.61, "C143–H162": 4.24, "Cl161–H162": 1.29, "Si134–C143": 1.86}}, {"state": "the saddle", "is": "a saddle", "energy_eV": 1.28, "lengths_Å": {"Si134–Cl161": 2.73, "C143–H162": 1.21, "Cl161–H162": 1.84, "Si134–C143": 2.21}, "angles_deg": {"H162–Cl161–Si134": 42, "C143–Si134–Cl161": 75, "Cl161–H162–C143": 169, "Si134–C143–H162": 56}, "imaginary_wavenumber_per_cm": 281, "bonded_neighbours_Å": {"Si134": "O133 1.66, H162 1.83, C139 1.84, C135 1.84, C143 2.21", "C143": "H144 1.08, H146 1.09, H145 1.09, H162 1.21, Si134 2.21", "Cl161": "none", "H162": "C143 1.21, Si134 1.83"}, "bader_charges_e": {"Si134": 2.98, "C143": -0.44, "Cl161": -0.71, "H162": 0.17}, "gap_eV": {"r²SCAN+rVV10": 4.73, "HSE06-D3(BJ)": 5.62}, "dipole_e_Å": -0.41}, {"state": "the path's end", "is": "a minimum", "energy_eV": -1.44, "lengths_Å": {"Si134–Cl161": 2.07, "C143–H162": 1.09, "Cl161–H162": 4.0, "Si134–C143": 4.01}, "bonded_neighbours_Å": {"Si134": "O133 1.65, C139 1.84, C135 1.85, Cl161 2.07", "C143": "H145 1.09, H144 1.09, H162 1.09, H146 1.09", "Cl161": "Si134 2.07", "H162": "C143 1.09"}, "bader_charges_e": {"Si134": 3.06, "C143": -0.02, "Cl161": -0.8, "H162": 0.0}, "gap_eV": {"r²SCAN+rVV10": 5.85, "HSE06-D3(BJ)": 6.73}, "dipole_e_Å": 0.21}, {"state": "the surface after the step", "is": "a minimum", "lengths_Å": {"Si134–Cl161": 2.07}, "bonded_neighbours_Å": {"Si134": "O133 1.65, C139 1.84, C135 1.85, Cl161 2.07", "Cl161": "Si134 2.07"}, "bader_charges_e": {"Si134": 3.06, "Cl161": -0.8}, "gap_eV": {"r²SCAN+rVV10": 5.83, "HSE06-D3(BJ)": 6.7}, "band_edges_from_the_vacuum_eV": {"r²SCAN+rVV10": {"highest_filled": -7.0, "lowest_empty": -1.17}, "HSE06-D3(BJ)": {"highest_filled": -7.65, "lowest_empty": -0.95}}, "dipole_e_Å": 0.22}, {"state": "the leaving gas", "is": "a molecule of CH₄", "lengths_Å": {"C143–H162": 1.09}, "bonded_neighbours_Å": {"C143": "H144 1.09, H162 1.09, H145 1.09, H146 1.09", "H162": "C143 1.09"}, "bader_charges_e": {"C143": 0.02, "H162": -0.01}, "homo_lumo_gap_eV": {"r²SCAN+rVV10": 9.73, "HSE06-D3(BJ)": 10.18}}]}, "structures": {"about": "Positions in Å of the reacting groups and the atoms that hold them, with the vacuum along +z. The minima and saddles are r²SCAN+rVV10's. The slab is periodic in its plane, so two bonded atoms may be printed a cell apart.", "the path's start": "O133 8.74 8.32 14.36; Si134 8.05 8.12 15.85; C135 9.30 8.57 17.15; C139 6.57 9.22 16.06; C143 7.49 6.35 16.04; H144 8.29 5.61 16.05; H145 6.95 6.27 16.98; H146 6.77 6.09 15.25; Cl161 4.39 7.28 18.53; H162 3.59 7.00 17.56", "the saddle": "O133 8.74 8.48 14.41; Si134 8.39 8.63 16.03; C135 9.78 9.62 16.72; C139 6.62 9.10 16.17; C143 8.45 6.42 16.07; H144 9.35 6.32 15.48; H145 8.39 5.56 16.76; H146 7.54 6.40 15.47; Cl161 8.12 7.96 18.66; H162 8.42 7.11 17.06", "the path's end": "O133 8.80 8.46 14.39; Si134 8.57 9.34 15.77; C135 9.40 10.98 15.55; C139 6.78 9.31 16.18; C143 7.08 5.64 16.16; H144 7.99 6.22 16.25; H145 7.32 4.59 16.08; H146 6.51 5.96 15.28; Cl161 9.52 8.38 17.35; H162 6.46 5.81 17.04"}, "notes_on_the_results": {"doubts": ["The groups are crowded, and this is one of several ways to place them."]}, "run_times": ["search for the step's paths with the learned potential PET-MAD and D3(BJ) (162 atoms): 2,079 s on 16 vCPUs (AMD EPYC).", "starts for a second search with the learned potential PET-MAD and D3(BJ) (162 atoms): 477 s on 8 vCPUs (Intel Xeon).", "searches for saddles and their ends with a learned potential, and not DFT (162 atoms): 55 s on one shared H100.", "r²SCAN+rVV10 relaxation, with the learned potential PET-MAD choosing the steps, 10 runs (157 to 162 atoms): 50 to 219 s each on 16 vCPUs (AMD EPYC, Intel Xeon).", "r²SCAN+rVV10 single point, with a search for lower electronic states, 13 runs (157 to 162 atoms): 60 to 141 s each on 16 vCPUs (AMD EPYC, Intel Xeon).", "r²SCAN+rVV10 relaxation of a molecule in the DFT code, with the learned potential PET-MAD choosing the steps, 3 runs (2 to 5 atoms): 11 to 31 s each on 8 vCPUs (AMD EPYC).", "r²SCAN+rVV10 single point of a molecule in the DFT code, with a search for lower electronic states, 3 runs (2 to 5 atoms): 15 to 30 s each on 8 vCPUs (AMD EPYC).", "r²SCAN+rVV10 search for saddles and their ends in the DFT code, with the learned potential PET-MAD choosing the steps (162 atoms): 1,362 s on 16 vCPUs (AMD EPYC).", "search for the lowest product with the learned potential PET-MAD and D3(BJ) (162 atoms): 467 s on 16 vCPUs (AMD EPYC).", "first guesses at the step's saddles with the learned potential PET-MAD and D3(BJ) (162 atoms): 613 s on 16 vCPUs (AMD EPYC).", "relaxations with a learned potential, and not DFT (157 atoms): 29 s on one shared H100.", "checks of the proposed structures with the learned potential PET-MAD and D3(BJ) (162 atoms): 57 s on 8 vCPUs (Intel Xeon).", "rev-vdW-DF2 single point of a molecule in the DFT code, with a search for lower electronic states, 2 runs (2 to 5 atoms): 11 to 12 s each on 8 vCPUs (AMD EPYC).", "RPBE single point of a molecule in the DFT code, with a search for lower electronic states, 2 runs (2 to 5 atoms): 6 to 13 s each on 8 vCPUs (AMD EPYC).", "HSE06-D3(BJ) single point of a molecule in the DFT code, with a search for lower electronic states, 2 runs (2 to 5 atoms): 12 to 14 s each on 8 vCPUs (AMD EPYC).", "ωB97M-V single point of a molecule in the DFT code, with a search for lower electronic states, 2 runs (2 to 5 atoms): 33 to 47 s each on 8 vCPUs (AMD EPYC).", "rev-vdW-DF2 single point, with a search for lower electronic states (160 atoms): 58 s on 16 vCPUs (AMD EPYC).", "RPBE single point, with a search for lower electronic states (160 atoms): 34 s on 16 vCPUs (AMD EPYC).", "HSE06-D3(BJ) single point, with a search for lower electronic states (160 atoms): 24 s on one H200.", "ωB97M-V single point, with a search for lower electronic states (160 atoms): 29 s on one H200.", "rev-vdW-DF2 single points on 4 structures in the DFT code, with a search for lower electronic states (162 atoms): 279 s on 16 vCPUs (AMD EPYC).", "RPBE single points on 4 structures in the DFT code, with a search for lower electronic states (162 atoms): 206 s on 16 vCPUs (AMD EPYC).", "HSE06-D3(BJ) single points on 4 structures in the DFT code, with a search for lower electronic states (162 atoms): 68 s on one H200.", "ωB97M-V single points on 4 structures in the DFT code, with a search for lower electronic states (162 atoms): 138 s on one H200.", "r²SCAN+rVV10 force constants by finite differences in the DFT code, 5 runs (157 to 162 atoms): 505 to 975 s each on 16 vCPUs (AMD EPYC).", "r²SCAN+rVV10 force constants by finite differences in the DFT code, 2 runs (2 to 5 atoms): 27 to 98 s each on 8 vCPUs (AMD EPYC).", "single points of a molecule or a capped cluster in HSE06-D3(BJ), ωB97M-V, r²SCAN+rVV10, in a triple-zeta basis, in the DFT code, 7 runs (2 to 17 atoms): 3 to 9 s each on 8 vCPUs (AMD EPYC).", "CCSD(T) of a molecule or a capped cluster in a triple-zeta basis, with MP2 in a quadruple-zeta one, in the DFT code, 4 runs (2 to 15 atoms): 3 to 119 s each on 8 vCPUs (AMD EPYC).", "CCSD(T) of a molecule or a capped cluster in a triple-zeta basis, with MP2 in a quadruple-zeta one, in the DFT code, 3 runs (17 atoms): 44 to 50 s each on 16 vCPUs (AMD EPYC)."]}